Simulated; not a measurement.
{"formula": "CrRh3", "space_group": "P6_3/mmc", "property": "relaxed structure and formation energy", "method": {"name": "r²SCAN", "program": "dft", "known_error": "On magnetic metals in our tests, it missed measured formation enthalpies by 0.08 eV per atom and volumes by 2% on average. Its competing phases and elements may have used any of our builds. Put on one zero, their energies agreed within 0.13 meV per atom in nine of ten, but about one magnetic run in fifty ended in another state."}, "notes": ["A learned potential took the relaxation's first steps, and DFT finished it. No distortion of lower symmetry was looked for, except any that an order of spins or orbitals brings, so the crystal may be unstable against one.", "The hull is built from a list of measured and predicted phases of these elements, in the same method. Most of those were relaxed by a learned potential and then loosely by DFT, which in a few left the potential's cell as it was.", "In our tests the cohesive energies of 22 transition metals missed by 0.4 eV per atom on average, and a compound carries its elements' errors in proportion.", "The states at the Fermi level are averaged over about 0.1 eV.", "The formation energy is relative to antiferromagnetic bcc Cr and fcc Rh.", "r²SCAN puts the magnetic metals Cr, Fe and Co too low in energy beside many of their compounds, so one that has been made can seem unstable, most of all where that element is among its competing phases. In our tests, the formation energies of CoSb, Co₂P, Zr₂Co, HfCo₂, FeGe, FeSi and Cr₃Si lay about 0.1 to 0.2 eV per atom above measured ones, but those of Pt's alloys with Cr or Fe (CrPt₃, FePt, FePt₃ and Fe₃Pt) lay about as far below.", "r²SCAN can give a metal moments that are too large, or that the real one lacks, and can choose the wrong order."], "caution": "Some of these results are doubtful; see the notes after them.", "values": {"formation_energy_eV_per_atom": -0.13, "energy_above_hull_meV_per_atom": 25, "cohesive_energy_eV_per_atom": 5.08, "band_gap_eV": 0.0, "states_at_fermi_level_per_eV_per_atom": 1.03, "unenhanced_sommerfeld_coefficient_mJ_per_K2_per_mol_of_atoms": 2.42, "density_g_per_cm3": 11.09, "volume_Å3_per_atom": 13.51, "magnetic_order": "antiferromagnetic", "kind_of_order_is_decided_in_this_method": true, "net_moment_μB_per_formula_unit": 0.0, "dimensions_of_bonding": 3, "is_polar": false, "nearest_neighbours_Å": {"Cr–Rh": 2.64}, "neighbours": {"Cr": "12 Rh (6 at 2.64 and 6 at 2.70 Å) [anticuboctahedron]", "Rh": "4 Cr (2 at 2.64 and 2 at 2.70 Å) and 8 Rh (4 at 2.66, 2 at 2.67 and 2 at 2.72 Å) [anticuboctahedron]"}, "shortest_distances_of_other_pairs_Å": {"Cr–Cr": 3.78}, "lowest_mixture_of_other_formulas": [{"formula": "Cr3Rh7", "space_group": "C2/m", "share_of_atoms": 0.625, "formation_energy_eV_per_atom": -0.143, "structure_is_from": "Alexandria"}, {"formula": "CrRh5", "space_group": "Cmmm", "share_of_atoms": 0.375, "formation_energy_eV_per_atom": -0.102, "structure_is_from": "Alexandria"}], "energy_above_that_mixture_meV_per_atom": -2}, "structure": {"cell": {"a": 5.39, "c": 4.294}, "sites": [["Cr", "2c", "1/3", "2/3", 0.25], ["Rh", "6h", 0.8319, 0.6638, 0.25]], "relaxed_in": "r²SCAN", "before_relaxation": {"source": "a calculated one from the Alexandria database", "space_group": "P6_3/mmc", "cell": {"a": 5.405, "c": 4.27}, "sites": [["Cr", "2c", "1/3", "2/3", 0.25], ["Rh", "6h", 0.8307, 0.6614, 0.25]]}}, "notes_on_the_results": {"notes": ["The crystal lies 25 meV per atom above another structure of this formula, one from the Materials Project in space group Pm-3m. That structure has a formation energy of −0.155 eV per atom and 13.6 Å³ per atom, and is listed with 4 atoms in its primitive cell. On its own mesh of k-points, that structure's gap is zero in r²SCAN. The Materials Project or the COD lists a sample in that space group.", "The relaxed crystal is itself among the listed phases, one built by analogy with a form of VRh₃.", "In its magnetic order, a distortion shifts atoms by up to 0.02 Å, which is averaged out in the structure that is given."]}, "run_times": {"relaxation_and_ground_state": ["The learned potential PET-OMat, first guess at the structure, which DFT may not use (8 atoms): 11 s on 4 vCPUs (AMD EPYC).", "r²SCAN single point, 2 runs (8 atoms, spin-polarised): 19 s (150 k-points) and 31 s (576 k-points, light settings) on 4 vCPUs (AMD EPYC).", "r²SCAN relaxation, 5 runs (spin-polarised): from 9 s (8 atoms, 441 k-points, 6 steps) to 26 s (16 atoms, 450 k-points, 4 steps) on 16 vCPUs (AMD EPYC), summing to 82 s.", "r²SCAN single point, 6 runs (8 atoms): from 6 s (576 k-points, light settings) to 55 s (576 k-points, spin-polarised, light settings) on 4 vCPUs, summing to 1.9 min.", "r²SCAN single point, 6 runs (16 atoms, spin-polarised): from 10 s (320 k-points, light settings) to 28 s (384 k-points, light settings) on 16 vCPUs, summing to 1.7 min.", "r²SCAN single point with band energies (16 atoms, 450 k-points, bands at 141 k-points, spin-polarised): 31 s on 16 vCPUs (AMD EPYC).", "Together these used 69 vCPU-minutes."]}}